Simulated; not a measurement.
{"series": "surface segregation, as the face changes (dopant: Sn; crystal: Si; cover: H)", "what_changes": "the face", "about": "These values are gathered from the members' own records, and the series may have further members that aren't given here. A pair of members is compared in the methods that have both. The methods disagree on it if two put it in opposite orders, each by more than any stated margin, and it's otherwise too close to tell if one is within that margin. Signs are counted likewise. A percentage is null where the mean size is within the margin. Agreement between methods doesn't show that they're right.", "quantities": [{"quantity": "the segregation energy from a deep layer to the lowest site in the outermost layer of the atoms that it replaces, with any cover left in place, in eV", "methods_and_checks": ["Plane-wave PAW DFT on slabs in VASP 6.6.1, with no zero-point terms. The structures were relaxed with r²SCAN+rVV10, and any other method is a single point on those. This sort of step missed our check against measurements. Against 6 measured segregation enthalpies on Si(001) and Ge(001), r²SCAN+rVV10 was off by 0.29 eV on average (53% of their mean size), and too low in 4. On the same structures the error was 0.30 eV (53%) in HSE06-D3(BJ), 0.26 eV (47%) in rev-vdW-DF2, 0.28 eV (51%) in RPBE. Of 9 differences over 0.3 eV between those cases, r²SCAN+rVV10 had the right sign in 8, and was off by 0.39 eV (72%) on average. The references are all one laboratory's, from growth that may not have reached equilibrium, and no compound was checked. These checks, and any counts of repeated searches, are from calculations in our DFT code, another code. On our DFT code's structures for 81 cases, VASP's barriers and energies differed from that code's by a mean 0.016 eV in r²SCAN+rVV10 (1.4% of their mean size), by 0.009 eV or less in HSE06-D3(BJ) and RPBE (under 1%), and by 0.031 eV in rev-vdW-DF2 (3%). In the 38 quickest of 64 cases that were repeated whole, r²SCAN+rVV10's values differed by a median 0.013 eV (1%). But three of those searches ended with another path or site, and had values up to fourfold, or 1.5 eV, apart. RPBE has no dispersion term, so can put a state that dispersion binds, as it does a large adsorbed molecule, far too high. The methods' agreement is therefore also counted without it. "], "members": [{"member": "(001)-2×1", "r²SCAN+rVV10": -0.13, "HSE06-D3(BJ)": -0.07, "rev-vdW-DF2": -0.18, "RPBE": -0.21}, {"member": "(110)", "r²SCAN+rVV10": 0.05, "HSE06-D3(BJ)": 0.09, "rev-vdW-DF2": 0.02, "RPBE": 0.04}], "agreement": {"margin": 0.03, "all methods but RPBE": {"on_each_member's_sign": {"agree": 1, "disagree": 0, "too_close_to_tell": 1}, "on_each_pair's_order": {"agree": 1, "disagree": 0}}, "all methods": {"on_each_member's_sign": {"agree": 1, "disagree": 0, "too_close_to_tell": 1}, "on_each_pair's_order": {"agree": 1, "disagree": 0}}, "HSE06-D3(BJ) against r²SCAN+rVV10": {"on_each_member's_sign": {"agree": 2, "disagree": 0}, "on_each_pair's_order": {"agree": 1, "disagree": 0}, "mean_difference": 0.05, "mean_absolute_difference_as_percent_of_the_mean_size": 55.6, "mean_absolute_difference_in_changes_between_members_as_percent_of_their_mean_size": 11.1}, "rev-vdW-DF2 against r²SCAN+rVV10": {"on_each_member's_sign": {"agree": 1, "disagree": 0, "too_close_to_tell": 1}, "on_each_pair's_order": {"agree": 1, "disagree": 0}, "mean_difference": -0.04, "mean_absolute_difference_as_percent_of_the_mean_size": 44.4, "mean_absolute_difference_in_changes_between_members_as_percent_of_their_mean_size": 11.1}, "RPBE against r²SCAN+rVV10": {"on_each_member's_sign": {"agree": 2, "disagree": 0}, "on_each_pair's_order": {"agree": 1, "disagree": 0}, "mean_difference": -0.045, "mean_absolute_difference_as_percent_of_the_mean_size": 50.0, "mean_absolute_difference_in_changes_between_members_as_percent_of_their_mean_size": 38.9}}}, {"quantity": "the segregation energy from a deep layer to the lowest site in the second outermost layer of the atoms that it replaces, with any cover left in place, in eV", "methods_and_checks": ["Plane-wave PAW DFT on slabs in VASP 6.6.1, with no zero-point terms. The structures were relaxed with r²SCAN+rVV10, and any other method is a single point on those. This sort of step missed our check against measurements. Against 6 measured segregation enthalpies on Si(001) and Ge(001), r²SCAN+rVV10 was off by 0.29 eV on average (53% of their mean size), and too low in 4. On the same structures the error was 0.30 eV (53%) in HSE06-D3(BJ), 0.26 eV (47%) in rev-vdW-DF2, 0.28 eV (51%) in RPBE. Of 9 differences over 0.3 eV between those cases, r²SCAN+rVV10 had the right sign in 8, and was off by 0.39 eV (72%) on average. The references are all one laboratory's, from growth that may not have reached equilibrium, and no compound was checked. These checks, and any counts of repeated searches, are from calculations in our DFT code, another code. On our DFT code's structures for 81 cases, VASP's barriers and energies differed from that code's by a mean 0.016 eV in r²SCAN+rVV10 (1.4% of their mean size), by 0.009 eV or less in HSE06-D3(BJ) and RPBE (under 1%), and by 0.031 eV in rev-vdW-DF2 (3%). In the 38 quickest of 64 cases that were repeated whole, r²SCAN+rVV10's values differed by a median 0.013 eV (1%). But three of those searches ended with another path or site, and had values up to fourfold, or 1.5 eV, apart. RPBE has no dispersion term, so can put a state that dispersion binds, as it does a large adsorbed molecule, far too high. The methods' agreement is therefore also counted without it. "], "members": [{"member": "(001)-2×1", "r²SCAN+rVV10": -0.18, "HSE06-D3(BJ)": -0.12, "rev-vdW-DF2": -0.21, "RPBE": -0.22}, {"member": "(110)", "r²SCAN+rVV10": -0.1, "HSE06-D3(BJ)": -0.08, "rev-vdW-DF2": -0.11, "RPBE": -0.1}], "agreement": {"margin": 0.03, "all methods but RPBE": {"on_each_member's_sign": {"agree": 2, "disagree": 0}, "on_each_pair's_order": {"agree": 1, "disagree": 0}}, "all methods": {"on_each_member's_sign": {"agree": 2, "disagree": 0}, "on_each_pair's_order": {"agree": 1, "disagree": 0}}, "HSE06-D3(BJ) against r²SCAN+rVV10": {"on_each_member's_sign": {"agree": 2, "disagree": 0}, "on_each_pair's_order": {"agree": 1, "disagree": 0}, "mean_difference": 0.04, "mean_absolute_difference_as_percent_of_the_mean_size": 28.6, "mean_absolute_difference_in_changes_between_members_as_percent_of_their_mean_size": 50.0}, "rev-vdW-DF2 against r²SCAN+rVV10": {"on_each_member's_sign": {"agree": 2, "disagree": 0}, "on_each_pair's_order": {"agree": 1, "disagree": 0}, "mean_difference": -0.02, "mean_absolute_difference_as_percent_of_the_mean_size": 14.3, "mean_absolute_difference_in_changes_between_members_as_percent_of_their_mean_size": 25.0}, "RPBE against r²SCAN+rVV10": {"on_each_member's_sign": {"agree": 2, "disagree": 0}, "on_each_pair's_order": {"agree": 1, "disagree": 0}, "mean_difference": -0.02, "mean_absolute_difference_as_percent_of_the_mean_size": 14.3, "mean_absolute_difference_in_changes_between_members_as_percent_of_their_mean_size": 50.0}}}]}